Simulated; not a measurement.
{"step": "SiCl4* → SiCl3* + Cl*", "covered_by": "iPr-amd*, 2 in the cell, or 1.3 a nm²", "abbreviations": {"iPr-amd": "N,N'-diisopropylacetamidinate, C8H17N2"}, "face": "NiSi(111)", "about": "Part of a network of reactions for the thermal atomic layer deposition of NiSi on itself. The slab was cut from the crystal at rev-vdW-DF2's lattice (a = 5.156, b = 3.364, c = 5.600 Å), and is 8.2 Å thick, with its lowest 57% of atoms held and Ni and Si outermost. In rev-vdW-DF2 it had the lowest surface energy, by only 1 to 3%, of 39 endings of 9 low-index faces that aren't polar, each in its smallest cell, at chemical potentials midway between those of the film's equilibria with its two neighbouring solids. In rev-vdW-DF2's tests of this slab with Cl, CO and an adatom, a finer k-mesh than the energies' moved an energy of adsorption by up to 0.01 eV (0.8%), a wider cell (where the site was the same) by 0.009 eV (0.7%), and more held layers by 0.03 eV (2.3%), where the percentages are of those energies' mean size.", "method": "Plane-wave PAW DFT in our DFT code. rev-vdW-DF2 made the structures and vibrations, from starts that learned potentials proposed, and r²SCAN+rVV10, optB88-vdW and RPBE are single points on those structures. optB88-vdW is close kin to rev-vdW-DF2, so their agreement shows little. RPBE has no dispersion, so it binds large fragments too weakly, to the slab and to each other. A star marks what is adsorbed. Energies are electronic, with no zero-point energy unless they say so. PET-MAD ran with D3 dispersion. The slab is Ni56Si64, with its lowest 68 atoms held, in a cell of 1.54 nm² by 27.5 Å, with a dipole correction. Its k-mesh is 2×2 shifted for structures and 3×3 shifted for energies, which are extrapolated from a Gaussian smearing of 0.2 eV. Each energy had a search for lower electronic states. rev-vdW-DF2's also tested for a magnet, and the other methods have spin only where it found one. In a bond or a structure the slab's atoms are marked (s) and the layer's (l), and z is from the slab's highest atom under the layer alone. Atoms count as bonded within 1.22 times the sum of their covalent radii plus 0.1 Å, and hollows of different stacking aren't told apart. Wavenumbers are with the slab held still, so by the reduced mass the stretch of a bond to one of its atoms is too low, by up to about half where that atom is much the lighter. The layer is held still too, so the stretch of a heavy atom's bond to one of its light atoms can be several times too low. The layer's copies are spectators, and whatever the equation names is added to them. Every structure has that same count, which stay whole on the slab but are arranged anew, and its energy is taken against the layer alone, as its own search arranged it, which needn't be the lowest way. What is added can squeeze the spectators into the rest of a small cell, which can cost more than on a wide face at this coverage. Only a metal atom that is added, bare or in a complex, may bond to spectators, and not if one of its ligands is their like. Any other bond to one counts as another species, and so as another step. Whether such a layer would form, or last at a process's temperature, isn't tested here. Each reactant and product is at its lowest found, in a cell of its own with the whole layer. But SiCl4* was sought by landing the free molecule, so a lower form may lie behind a barrier. A path may pass through such a form, and the values still count from the given one.", "the_layer_alone_in_rev-vdW-DF2": {"copies_by_their_bonds": {"N to 1 Ni; N to 1 Si": 2}}, "search": "The learned potential PET-MAD began 18 scans and 40 guesses with the bonds half made, tried tops in 80 further arrangements of the spectators, and refined the lowest. DFT tried 3 of its lowest paths, and a lower one may exist. Moves between sites, of the spectators too, are taken to be faster than the step.", "known_errors": ["Against 15 barriers of small molecules on Ru, Rh, Ir and NiAl, derived from measurements (three are those of functionals that match molecular beams, one of them RPBE), the mean absolute error was 0.41 eV (46% of the mean size) in rev-vdW-DF2, 0.50 (55%) in r²SCAN+rVV10, 0.35 (39%) in optB88-vdW and 0.16 (18%) in RPBE. On average rev-vdW-DF2 put the 7 from the gas 0.56 eV (77%) too low, the 5 splittings on the surface 0.29 eV (31%) too low and the 3 recombinations 0.28 eV (22%) too high. In rev-vdW-DF2, 29 differences between them of over 0.2 eV (0.87 on average) were 58% off, and 86% had the right sign. So rev-vdW-DF2 missed our pass mark (0.2 eV and 25%, with differences under 50% off and 85% right in sign). RPBE met it. Trends between faces are barely tested. No measured case had a halogen, a precursor or a large ligand, or was on Mo or a silicide.", "That check is of clean faces. Among spectators only two values were checked, water's binding among O on Ru and CO's barrier to burning among O on Rh (with 0.44 of a layer, against the measured 0.5), and the mean absolute error was 0.18 eV (20% of the mean size) in rev-vdW-DF2, 0.33 (37%) in r²SCAN+rVV10, 0.18 (21%) in optB88-vdW and 0.27 (30%) in RPBE. These are too few for a pass.", "A lower arrangement may exist. A fragment that is no step's reactant has seldom had such a start.", "Of 161 random states and tops on covered faces, a search twice as long from another seed found one lower by over 0.1 eV for 29 (18%), by 1.12 eV at most, and only a higher one for 25. It found one for 1 of the 2 that had none.", "In 14 random cases with no spin in the narrower cells, VASP's r²SCAN+rVV10 gave the saddles' heights over their two ends within 0.008 eV of this program's on average (1.0% of their mean size), and 0.04 eV at worst."], "outcome": "The top is a saddle that was converged on DFT's forces, with a negative curvature along its mode. DFT relaxations from its two sides gave the structures before and after it. Those could stop at 0.05 eV/Å, so either may be a shelf and no true minimum. It's the highest point of a path of several stages, not all of which DFT followed. The reactants are still whole on both sides of this saddle, so it only changes how they're bound. ", "top_above_the_reactants_eV": {"covered": {"rev-vdW-DF2": 0.51, "r²SCAN+rVV10": 0.5, "optB88-vdW": 0.49, "RPBE": 1.54, "range": "1.05 eV, 138% of their mean size (0.02 eV without RPBE)"}, "clean": {"rev-vdW-DF2": 0.52, "r²SCAN+rVV10": 0.6, "optB88-vdW": 0.55, "RPBE": 0.81}}, "top_above_the_free_molecule_eV": {"covered": {"rev-vdW-DF2": 0.04, "r²SCAN+rVV10": 0.03, "optB88-vdW": -0.16, "RPBE": 1.7, "range": "1.86 eV, 385% of their mean size (0.20 eV without RPBE)", "signs": "differ"}, "clean": {"rev-vdW-DF2": 0.11, "r²SCAN+rVV10": 0.17, "optB88-vdW": 0.03, "RPBE": 1.05}}, "rise_of_the_top_from_the_clean_face_eV": {"rev-vdW-DF2": -0.07, "r²SCAN+rVV10": -0.14, "optB88-vdW": -0.19, "RPBE": 0.66, "range": "0.85 eV, 321% of their mean size (0.12 eV without RPBE)", "signs": "differ, but only by RPBE's"}, "rates": {"about": "By transition-state theory, at kT/h over the highest in free energy of the top and the two sides, with no tunnelling, diffusion or count of equivalent paths. Where two fragments meet, a constant is per site, and is to be multiplied by both coverages. The adsorbate's atoms vibrate harmonically on a rigid slab, with imaginary modes and those under 50 cm⁻¹ raised to that, which understates the entropy of what is loosely bound. They leave out the layer's own vibrations and the entropy of its arrangements. The products apart have no energy here, so no rise to them is counted.", "°C": [200, 300, 400], "forward": {"rev-vdW-DF2_zero_point_change_to_the_top_eV": -0.02, "rev-vdW-DF2_prefactor_over_the_top_at_300_°C_per_s": "5.9e+11", "log10_rate_constant_per_s": {"rev-vdW-DF2": [6.5, 7.4, 8.1], "r²SCAN+rVV10": [6.6, 7.5, 8.2], "optB88-vdW": [6.8, 7.7, 8.3], "RPBE": [-4.5, -1.6, 0.4], "range": [11.3, 9.3, 7.9], "range_without_RPBE": [0.3, 0.3, 0.2]}}, "from_the_gas": {"about": "Of an ideal gas that is trapped at every collision, and then either leaves or takes this step, on 15 sites a nm². It assumes a free way to where the path begins, which may be a ready hole in the layer, so the real chance may be orders of magnitude lower.", "collisions_per_site_and_s_at_10_Pa": [6200.0, 5600.0, 5200.0], "log10_chance_per_collision_if_the_way_in_is_free": {"rev-vdW-DF2": [-4.8, -4.5, -4.3], "r²SCAN+rVV10": [-4.7, -4.4, -4.2], "optB88-vdW": [-2.6, -2.7, -2.8], "RPBE": [-22.5, -19.1, -16.7], "range": [19.9, 16.4, 13.9], "range_without_RPBE": [2.2, 1.8, 1.5]}}}, "in_rev-vdW-DF2": {"apart": {"SiCl4*": "it lies clear of the slab", "Cl*": "Cl to 1 Si"}, "along_the_path": {"before": {"eV_against_the_top_on_the_structures_mesh": -0.45, "parting_Cl1–Si2_Å": 2.05, "bonded": "it lies clear of the slab"}, "top": {"eV_against_the_top_on_the_structures_mesh": 0.0, "parting_Cl1–Si2_Å": 2.12, "bonded": "no bond to the slab"}, "after": {"eV_against_the_top_on_the_structures_mesh": -0.66, "parting_Cl1–Si2_Å": 2.11, "bonded": "Si to 1 Si; Cl to 1 Ni"}}, "at_the_top": {"bonds_to_the_slab_Å": "none, and the nearest contact is 3.02 Å", "own_bonds_Å": {"Cl1–Si2": 2.12, "Si2–Cl3": 2.09, "Si2–Cl4": 2.08, "Si2–Cl5": 2.07}, "bader_charge_e": -0.32, "bader_charges_e": {"Cl1": -0.74, "Si2": 2.62, "Cl3": -0.73, "Cl4": -0.73, "Cl5": -0.74}, "work_function_eV": {"the_layer_alone": 3.34, "with_it": 4.0}, "wavenumbers_cm-1": "93i 36 40 74 85 99 124 139 146 214 221 339 422 534 544", "to_the_nearest_spectators_Å": ["Cl4–H(l) 2.73", "Cl5–H(l) 2.78"], "structure_Å": "Cl1 0.00 0.00 5.15; Si2 -0.20 -0.45 3.09; Cl3 -0.21 1.53 2.44; Cl4 -1.91 -1.63 3.26; Cl5 1.57 -1.48 2.82; H(l) -0.15 -3.71 3.29; H(l) 4.29 -1.85 2.34"}}, "notes": ["Some of the clean face's values are from a cell of another width.", "In RPBE the reactant lies above the free molecule at this structure, so barriers and rates from that state mean little there."], "run_times": ["a search for a fragment's layers with the learned potential PET-MAD (228 atoms): 4,192 s on 16 vCPUs (AMD EPYC).", "anneals by molecular dynamics, and relaxations with a learned potential, and not DFT (174 atoms): 88 s on one shared H100.", "relaxations with a learned potential, and not DFT (174 atoms): 2 s on one shared H100.", "rev-vdW-DF2 relaxation of a slab in our DFT code, 4 runs (174 atoms): 318 to 653 s each on 16 vCPUs (AMD EPYC).", "rev-vdW-DF2 single point on a slab in our DFT code, with a search for lower electronic states, 3 runs (174 to 179 atoms): 90 to 1,047 s each on 16 vCPUs (AMD EPYC).", "a search for a fragment's poses with the learned potential PET-MAD (125 atoms): 670 s on 16 vCPUs (AMD EPYC).", "a search for a step's saddles with the learned potential PET-MAD, 2 runs (125 to 179 atoms): 1,532 to 3,163 s each on 16 vCPUs (Intel Xeon).", "a search for a fragment's poses among spectators with the learned potential PET-MAD (179 atoms): 779 s on 16 vCPUs (AMD EPYC).", "rev-vdW-DF2 search for a saddle and its ends in our DFT code, with the learned potential PET-MAD choosing the steps (179 atoms): 7,748 s on 16 vCPUs (Intel Xeon).", "r²SCAN+rVV10 single point on a slab in our DFT code, with a search for lower electronic states, 2 runs (174 to 179 atoms): 313 to 541 s each on 16 vCPUs (AMD EPYC).", "optB88-vdW single point on a slab in our DFT code, with a search for lower electronic states, 2 runs (174 to 179 atoms): 154 to 264 s each on 16 vCPUs (AMD EPYC, Intel Xeon).", "RPBE single point on a slab in our DFT code, with a search for lower electronic states, 2 runs (174 to 179 atoms): 85 to 115 s each on 16 vCPUs (AMD EPYC).", "rev-vdW-DF2 force constants of an adsorbate by finite differences in our DFT code (179 atoms): 1,276 s on 16 vCPUs (AMD EPYC)."]}